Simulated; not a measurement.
{"material": "amorphous Al₀.₆Hf₀.₄O₁.₇ on GaP", "family": "amorphous insulators on silicon, germanium and other cubic channels", "design": {"channel": "GaP", "host": "Al", "guest": "Hf", "share": 0.4, "nitrogen": 0}, "what": "one periodic stack of amorphous Al₀.₆Hf₀.₄O₁.₇ and GaP(001), with two interfaces", "formula": "Al30Ga48Hf20O97P40", "method": "A stack is periodic, with two abrupt interfaces on GaP(001), and has no native oxide, interlayer, hydrogen or fixed charge. Both of the channel's faces end in Ga. The insulator has just enough extra anions to take the electrons of the faces' cut bonds. The insulator was melted and quenched between the faces by the learned potential PET-MAD, with every mass set to 25 u, under restraints that keep the channel whole, its back bonds free of anions, the anions apart and the film unpolarised. Then r²SCAN relaxed it for up to about eight steps at one k-point, with the channel's inner planes held, and lined up the two sides by the potentials at their atoms. The insulator's edges are medians over 6 cells of the glass alone, which PET-MAD quenched and r²SCAN relaxed. They are from PBE0 with 1/ε∞ of exact exchange, in one snapshot of PET-MAD's zero-point and 300 K vibrations. The channel's edges are HSE06's at r²SCAN's lattice, with the valence edge raised as spin–orbit coupling raises r²SCAN's. The code is our DFT code, but for the channel's lattice and spin–orbit shift and the glass's ε∞, which are VASP's.", "check_against_measurements": {"summary": "This method failed its check, against internal photoemission from one group on 12 channels and photoemission from seven groups on silicon. Between channels, a change in the insulator's conduction edge over the channel's valence edge was 0.68 eV off (root mean square), where 0.5 was allowed and predicting no change gives 0.70. A change of insulator was 0.69 eV off for electrons, against 0.64, and 0.87 for holes, against 0.92. Without silica, both were about twice as far off as predicting no change. Against internal photoemission, the conduction edges of insulators other than silica lay 0.5 eV too low on silicon, on average, and 0.5 eV too high on germanium. Barriers for holes were 0.7 eV too high on average, and Al₂O₃'s and HfO₂'s on silicon 0.9 to 2.3 eV too high. Nine of the alloy channels weren't compared, SiGe among them. The channel's gap, which the barrier for electrons subtracts, is unchecked, as are the density, the permittivity and the bonds.", "properties": {}}, "caveats": ["The potential feels no long-range field, and it sets where the ions near the interface end up, and so the interface's dipole. Melting eight pairs again in r²SCAN moved their mean barriers by up to 0.7 eV, and the standard errors leave that out.", "A stack has a gap if r²SCAN gives it over 0.3 eV at its one k-point. The others are averaged in, and the mean is unsound if they are the majority.", "By our own rule, a cell is partly crystallised if its cations' strongest Bragg peak is over half a perfect crystal's. Glassy ones have 0.15 to 0.4 of it, and some lie between.", "The hybrid's gaps of these glasses can miss those of real films by about 2 eV either way. Silica's is 9.9 eV against a measured 8.9 (Afanas'ev and Stesmans, 2000)."], "against_photoemission": "This very pair wasn't compared. In the check's Al₂O₃ on GaP, the insulator's conduction edge over the channel's valence edge is 0.21 eV below one group's measured value, and the barrier for holes is 1.27 eV above what follows from that group's gap of the insulator. This design may miss by another amount.", "this_stack": {"electron_barrier_ev": 1.956, "hole_barrier_ev": 2.62, "r2scan_gap_at_one_k_point_ev": 2.3}, "mean_of_all_stacks": {"electron_barrier_ev": 1.929, "hole_barrier_ev": 2.645, "percent_with_a_gap": 100.0}, "partly_crystallised": false, "strongest_bragg_peak_of_the_cations": 0.324, "mean_atom_of_the_channel_faces": {"bonds_to_insulator_anions": 2.062, "bonds_to_insulator_cations": 0.312, "bonds_along_the_face": 0.0, "share_with_under_four_bonds": 0.0}, "largest_force_left_ev_angstrom": 0.126, "quench_ps": 14.1, "structure_from_learned_potential": {"lattice_angstrom": [[10.9, 0.0, 0.0], [0.0, 10.9, 0.0], [0.0, 0.0, 31.565]], "sites_fractional": [["Ga", 0.0076, 0.0044, 0.4299], ["Ga", 0.2331, 0.2157, 0.4325], ["Ga", 0.0064, 0.4893, 0.429], ["Ga", 0.2298, 0.7311, 0.4302], ["Ga", 0.4967, 0.9815, 0.4324], ["Ga", 0.7897, 0.2727, 0.4323], ["Ga", 0.5029, 0.5249, 0.4294], ["Ga", 0.7362, 0.7189, 0.449], ["P", 0.131, 0.3619, 0.3882], ["P", 0.3785, 0.1175, 0.3898], ["P", 0.1214, 0.8706, 0.3878], ["P", 0.3703, 0.6281, 0.3859], ["P", 0.6269, 0.3753, 0.3945], ["P", 0.8784, 0.1269, 0.3878], ["P", 0.6391, 0.8644, 0.3945], ["P", 0.8686, 0.622, 0.3947], ["Ga", 0.0016, 0.2485, 0.344], ["Ga", 0.2499, 0.9973, 0.3457], ["Ga", 0.9923, 0.7466, 0.347], ["Ga", 0.2497, 0.4956, 0.3452], ["Ga", 0.4997, 0.2497, 0.3475], ["Ga", 0.7483, 0.9959, 0.3476], ["Ga", 0.5058, 0.7548, 0.3471], ["Ga", 0.7485, 0.5013, 0.3475], ["P", 0.125, 0.125, 0.3022], ["P", 0.375, 0.375, 0.3022], ["P", 0.125, 0.625, 0.3022], ["P", 0.375, 0.875, 0.3022], ["P", 0.625, 0.125, 0.3022], ["P", 0.875, 0.375, 0.3022], ["P", 0.625, 0.625, 0.3022], ["P", 0.875, 0.875, 0.3022], ["Ga", 0.0, 0.0, 0.259], ["Ga", 0.25, 0.25, 0.259], ["Ga", 0.0, 0.5, 0.259], ["Ga", 0.25, 0.75, 0.259], ["Ga", 0.5, 0.0, 0.259], ["Ga", 0.75, 0.25, 0.259], ["Ga", 0.5, 0.5, 0.259], ["Ga", 0.75, 0.75, 0.259], ["P", 0.125, 0.375, 0.2158], ["P", 0.375, 0.125, 0.2158], ["P", 0.125, 0.875, 0.2158], ["P", 0.375, 0.625, 0.2158], ["P", 0.625, 0.375, 0.2158], ["P", 0.875, 0.125, 0.2158], ["P", 0.625, 0.875, 0.2158], ["P", 0.875, 0.625, 0.2158], ["Ga", 0.0, 0.25, 0.1727], ["Ga", 0.25, 0.0, 0.1727], ["Ga", 0.0, 0.75, 0.1727], ["Ga", 0.25, 0.5, 0.1727], ["Ga", 0.5, 0.25, 0.1727], ["Ga", 0.75, 0.0, 0.1727], ["Ga", 0.5, 0.75, 0.1727], ["Ga", 0.75, 0.5, 0.1727], ["P", 0.125, 0.125, 0.1295], ["P", 0.375, 0.375, 0.1295], ["P", 0.125, 0.625, 0.1295], ["P", 0.375, 0.875, 0.1295], ["P", 0.625, 0.125, 0.1295], ["P", 0.875, 0.375, 0.1295], ["P", 0.625, 0.625, 0.1295], ["P", 0.875, 0.875, 0.1295], ["Ga", 0.9963, 0.0049, 0.0851], ["Ga", 0.2488, 0.2509, 0.0847], ["Ga", 0.0043, 0.4995, 0.0855], ["Ga", 0.248, 0.7533, 0.0847], ["Ga", 0.5028, 0.996, 0.0876], ["Ga", 0.7469, 0.2563, 0.0862], ["Ga", 0.5003, 0.4992, 0.0875], ["Ga", 0.7529, 0.752, 0.0849], ["P", 0.1248, 0.3769, 0.0368], ["P", 0.381, 0.1214, 0.0454], ["P", 0.125, 0.8902, 0.0407], ["P", 0.3776, 0.6198, 0.045], ["P", 0.6283, 0.3877, 0.0426], ["P", 0.8691, 0.1338, 0.0415], ["P", 0.6251, 0.8774, 0.0395], ["P", 0.8921, 0.6367, 0.0424], ["Ga", 0.9698, 0.2757, 0.9972], ["Ga", 0.2846, 0.9811, 0.9999], ["Ga", 0.03, 0.7496, 0.9951], ["Ga", 0.2374, 0.5244, 0.9975], ["Ga", 0.508, 0.2443, 0.0053], ["Ga", 0.7235, 0.0343, 0.9984], ["Ga", 0.4919, 0.7504, 1.0], ["Ga", 0.7653, 0.5141, 0.0017], ["O", 0.0558, 0.2766, 0.6448], ["Hf", 0.8484, 0.585, 0.5572], ["Al", 0.7689, 0.6441, 0.7127], ["O", 0.8114, 0.1725, 0.8003], ["Al", 0.4755, 0.1474, 0.6617], ["O", 0.8097, 0.3879, 0.5505], ["O", 0.3493, 0.8311, 0.9829], ["O", 0.3988, 0.9625, 0.8559], ["Hf", 0.5481, 0.3985, 0.7303], ["O", 0.911, 0.3757, 0.461], ["O", 0.3276, 0.4349, 0.8481], ["O", 0.5873, 0.0254, 0.7948], ["O", 0.4079, 0.82, 0.7863], ["O", 0.0656, 0.0142, 0.9153], ["Al", 0.2813, 0.4939, 0.714], ["Hf", 0.6772, 0.1499, 0.7573], ["O", 0.1912, 0.1159, 0.8572], ["O", 0.7926, 0.734, 0.5049], ["Hf", 0.0381, 0.1696, 0.7049], ["O", 0.776, 0.2084, 0.4874], ["O", 0.1957, 0.1714, 0.5864], ["O", 0.3222, 0.1301, 0.7832], ["Al", 0.332, 0.8569, 0.5007], ["O", 0.9348, 0.4824, 0.8901], ["O", 0.9956, 0.5065, 0.6042], ["O", 0.4668, 0.3948, 0.5489], ["O", 0.9479, 0.7878, 0.9436], ["O", 0.1647, 0.9133, 0.8068], ["Al", 0.6763, 0.63, 0.7922], ["O", 0.4291, 0.6007, 0.5896], ["Al", 0.2241, 0.2638, 0.6336], ["O", 0.264, 0.683, 0.8263], ["O", 0.6834, 0.7974, 0.8111], ["O", 0.1636, 0.6676, 0.9751], ["O", 0.8504, 0.0952, 0.6951], ["O", 0.631, 0.1256, 0.8665], ["O", 0.5746, 0.4352, 0.9052], ["Al", 0.6652, 0.1132, 0.5115], ["Hf", 0.911, 0.5691, 0.8373], ["Al", 0.7223, 0.4841, 0.6468], ["O", 0.2842, 0.8151, 0.6224], ["O", 0.7094, 0.7739, 0.8983], ["Al", 0.3379, 0.3823, 0.5124], ["O", 0.1948, 0.8531, 0.7163], ["Hf", 0.9871, 0.5017, 0.7433], ["O", 0.7417, 0.0005, 0.5446], ["O", 0.4162, 0.4707, 0.6821], ["Hf", 0.0116, 0.1289, 0.5986], ["O", 0.0094, 0.2277, 0.5387], ["O", 0.2103, 0.7554, 0.4887], ["O", 0.2942, 0.0536, 0.9484], ["O", 0.7538, 0.62, 0.619], ["O", 0.6422, 0.7152, 0.7399], ["Al", 0.784, 0.7713, 0.9471], ["O", 0.9012, 0.5577, 0.6892], ["Al", 0.1437, 0.6122, 0.5067], ["Hf", 0.6014, 0.6121, 0.8981], ["O", 0.1319, 0.5829, 0.4502], ["O", 0.4829, 0.6651, 0.8523], ["O", 0.1785, 0.299, 0.9123], ["O", 0.5906, 0.6345, 0.4645], ["O", 0.838, 0.1526, 0.6135], ["O", 0.3083, 0.5312, 0.9432], ["Al", 0.3749, 0.7945, 0.8446], ["Al", 0.0789, 0.1804, 0.8971], ["O", 0.2856, 0.9863, 0.5263], ["O", 0.4429, 0.3045, 0.9572], ["Hf", 0.5699, 0.8639, 0.7652], ["Al", 0.7993, 0.7743, 0.6265], ["O", 0.4316, 0.2287, 0.8805], ["O", 0.3831, 0.8664, 0.4492], ["O", 0.0789, 0.0382, 0.6533], ["O", 0.794, 0.9394, 0.9568], ["Hf", 0.3779, 0.5496, 0.8061], ["O", 0.9613, 0.3213, 0.7208], ["O", 0.2033, 0.4585, 0.5279], ["O", 0.7711, 0.2694, 0.8981], ["O", 0.6113, 0.4036, 0.6162], ["O", 0.6336, 0.1977, 0.5589], ["O", 0.4858, 0.6888, 0.944], ["O", 0.726, 0.573, 0.8438], ["Hf", 0.5904, 0.2514, 0.9143], ["Hf", 0.3323, 0.3752, 0.9073], ["Hf", 0.4699, 0.1248, 0.8303], ["O", 0.0257, 0.9948, 0.5543], ["Hf", 0.8821, 0.8892, 0.529], ["O", 0.9189, 0.7444, 0.8486], ["O", 0.3444, 0.3866, 0.7533], ["Al", 0.9603, 0.2465, 0.8034], ["O", 0.9228, 0.9286, 0.4711], ["Hf", 0.504, 0.5951, 0.5244], ["O", 0.6254, 0.1521, 0.9721], ["Hf", 0.2366, 0.9327, 0.6637], ["O", 0.4735, 0.2199, 0.7117], ["O", 0.6601, 0.5393, 0.5441], ["O", 0.8593, 0.3981, 0.9742], ["O", 0.9914, 0.5775, 0.5216], ["O", 0.5528, 0.5213, 0.7798], ["Al", 0.312, 0.7041, 0.9429], ["O", 0.7342, 0.9289, 0.6268], ["O", 0.2215, 0.2114, 0.6975], ["O", 0.1868, 0.6557, 0.5639], ["O", 0.6299, 0.1393, 0.6444], ["O", 0.3895, 0.253, 0.6312], ["Al", 0.3232, 0.7221, 0.5817], ["O", 0.2852, 0.7956, 0.8977], ["Al", 0.7038, 0.0768, 0.5962], ["O", 0.8303, 0.3663, 0.6484], ["O", 0.9767, 0.2291, 0.941], ["O", 0.8889, 0.7679, 0.5801], ["Al", 0.7643, 0.9529, 0.6826], ["O", 0.5578, 0.2607, 0.7856], ["Hf", 0.1933, 0.7625, 0.7722], ["O", 0.3006, 0.6155, 0.7486], ["O", 0.8118, 0.7912, 0.6835], ["Al", 0.892, 0.3044, 0.5128], ["O", 0.6518, 0.9821, 0.7208], ["Al", 0.7864, 0.8314, 0.8528], ["O", 0.8189, 0.5864, 0.766], ["O", 0.0556, 0.6388, 0.7776], ["Al", 0.7973, 0.142, 0.8597], ["O", 0.9688, 0.4074, 0.8004], ["O", 0.1277, 0.4818, 0.6973], ["Al", 0.7685, 0.2216, 0.6641], ["Al", 0.8902, 0.3569, 0.9196], ["O", 0.8398, 0.9796, 0.8721], ["O", 0.3921, 0.0155, 0.6693], ["Al", 0.9826, 0.4331, 0.6555], ["O", 0.6949, 0.2834, 0.713], ["Al", 0.1803, 0.0698, 0.8036], ["O", 0.4103, 0.4919, 0.4792], ["O", 0.7193, 0.6295, 0.9613], ["Hf", 0.2483, 0.9779, 0.8966], ["Hf", 0.1725, 0.1181, 0.5228], ["Al", 0.6447, 0.3663, 0.5616], ["O", 0.418, 0.7627, 0.5357], ["O", 0.2861, 0.2458, 0.4899], ["Al", 0.9257, 0.9431, 0.9199], ["O", 0.2377, 0.4216, 0.6138], ["O", 0.1195, 0.1071, 0.4586], ["O", 0.9626, 0.2014, 0.8575], ["O", 0.0658, 0.1516, 0.7724], ["Hf", 0.4271, 0.4369, 0.6189], ["Al", 0.1393, 0.5058, 0.579], ["O", 0.6599, 0.521, 0.696], ["O", 0.5595, 0.0612, 0.4773], ["Al", 0.3327, 0.2277, 0.739]]}, "structure_after_r2scan": {"lattice_angstrom": [[10.9, 0.0, 0.0], [0.0, 10.9, 0.0], [0.0, 0.0, 31.565]], "sites_fractional": [["Ga", 0.0022, 0.0042, 0.4297], ["Ga", 0.2297, 0.2138, 0.4322], ["Ga", 0.0024, 0.4867, 0.4286], ["Ga", 0.2264, 0.7303, 0.4301], ["Ga", 0.4919, 0.9786, 0.432], ["Ga", 0.7848, 0.2711, 0.4317], ["Ga", 0.5036, 0.5253, 0.4289], ["Ga", 0.7357, 0.7171, 0.4485], ["P", 0.1295, 0.361, 0.3881], ["P", 0.3763, 0.1169, 0.3897], ["P", 0.1189, 0.8708, 0.3879], ["P", 0.3682, 0.6276, 0.3859], ["P", 0.6253, 0.3752, 0.3938], ["P", 0.8751, 0.1265, 0.3871], ["P", 0.6371, 0.8632, 0.3944], ["P", 0.8667, 0.6207, 0.394], ["Ga", 0.0003, 0.2475, 0.344], ["Ga", 0.2484, 0.9964, 0.3457], ["Ga", 0.9917, 0.7456, 0.3469], ["Ga", 0.2486, 0.4948, 0.3452], ["Ga", 0.4986, 0.2488, 0.3473], ["Ga", 0.7465, 0.9945, 0.3473], ["Ga", 0.5041, 0.7536, 0.347], ["Ga", 0.7479, 0.5, 0.347], ["P", 0.125, 0.125, 0.3022], ["P", 0.375, 0.375, 0.3022], ["P", 0.125, 0.625, 0.3022], ["P", 0.375, 0.875, 0.3022], ["P", 0.625, 0.125, 0.3022], ["P", 0.875, 0.375, 0.3022], ["P", 0.625, 0.625, 0.3022], ["P", 0.875, 0.875, 0.3022], ["Ga", 0.0, 0.0, 0.259], ["Ga", 0.25, 0.25, 0.259], ["Ga", 0.0, 0.5, 0.259], ["Ga", 0.25, 0.75, 0.259], ["Ga", 0.5, 0.0, 0.259], ["Ga", 0.75, 0.25, 0.259], ["Ga", 0.5, 0.5, 0.259], ["Ga", 0.75, 0.75, 0.259], ["P", 0.125, 0.375, 0.2158], ["P", 0.375, 0.125, 0.2158], ["P", 0.125, 0.875, 0.2158], ["P", 0.375, 0.625, 0.2158], ["P", 0.625, 0.375, 0.2158], ["P", 0.875, 0.125, 0.2158], ["P", 0.625, 0.875, 0.2158], ["P", 0.875, 0.625, 0.2158], ["Ga", 0.0, 0.25, 0.1727], ["Ga", 0.25, 0.0, 0.1727], ["Ga", 0.0, 0.75, 0.1727], ["Ga", 0.25, 0.5, 0.1727], ["Ga", 0.5, 0.25, 0.1727], ["Ga", 0.75, 0.0, 0.1727], ["Ga", 0.5, 0.75, 0.1727], ["Ga", 0.75, 0.5, 0.1727], ["P", 0.125, 0.125, 0.1295], ["P", 0.375, 0.375, 0.1295], ["P", 0.125, 0.625, 0.1295], ["P", 0.375, 0.875, 0.1295], ["P", 0.625, 0.125, 0.1295], ["P", 0.875, 0.375, 0.1295], ["P", 0.625, 0.625, 0.1295], ["P", 0.875, 0.875, 0.1295], ["Ga", 0.9957, 0.0051, 0.0849], ["Ga", 0.2477, 0.2514, 0.0847], ["Ga", 0.0033, 0.5, 0.0852], ["Ga", 0.2473, 0.7535, 0.0845], ["Ga", 0.5012, 0.9972, 0.0873], ["Ga", 0.7467, 0.2561, 0.0859], ["Ga", 0.4997, 0.4995, 0.0873], ["Ga", 0.7517, 0.753, 0.0847], ["P", 0.1228, 0.3764, 0.0364], ["P", 0.3783, 0.1218, 0.0449], ["P", 0.1229, 0.8889, 0.0404], ["P", 0.3757, 0.6195, 0.0447], ["P", 0.6265, 0.3865, 0.0421], ["P", 0.8678, 0.1327, 0.041], ["P", 0.6227, 0.8777, 0.0393], ["P", 0.8892, 0.6366, 0.0421], ["Ga", 0.9665, 0.2758, 0.9964], ["Ga", 0.282, 0.9809, 0.9994], ["Ga", 0.0259, 0.7489, 0.9945], ["Ga", 0.2346, 0.5247, 0.997], ["Ga", 0.5055, 0.2439, 0.0044], ["Ga", 0.7209, 0.0342, 0.9978], ["Ga", 0.4892, 0.7504, 0.9993], ["Ga", 0.7624, 0.513, 0.0012], ["O", 0.0484, 0.273, 0.6426], ["Hf", 0.8424, 0.5829, 0.5572], ["Al", 0.7619, 0.6414, 0.7122], ["O", 0.805, 0.17, 0.8], ["Al", 0.4668, 0.1462, 0.6608], ["O", 0.7987, 0.3863, 0.5493], ["O", 0.3454, 0.8303, 0.9831], ["O", 0.3912, 0.9634, 0.8544], ["Hf", 0.5415, 0.3959, 0.7306], ["O", 0.9052, 0.3738, 0.4599], ["O", 0.3199, 0.4359, 0.8475], ["O", 0.5795, 0.024, 0.7939], ["O", 0.4014, 0.817, 0.7863], ["O", 0.0609, 0.0135, 0.9152], ["Al", 0.2769, 0.4947, 0.7145], ["Hf", 0.6719, 0.1453, 0.7565], ["O", 0.1843, 0.1157, 0.8564], ["O", 0.7999, 0.7269, 0.5035], ["Hf", 0.031, 0.1675, 0.7038], ["O", 0.7694, 0.2073, 0.4867], ["O", 0.1895, 0.1683, 0.5852], ["O", 0.3142, 0.1314, 0.7821], ["Al", 0.3273, 0.8555, 0.4999], ["O", 0.9289, 0.4787, 0.8879], ["O", 0.9863, 0.502, 0.6049], ["O", 0.4647, 0.3933, 0.5474], ["O", 0.9442, 0.7862, 0.9429], ["O", 0.1549, 0.9154, 0.8047], ["Al", 0.6706, 0.6293, 0.7917], ["O", 0.4197, 0.5977, 0.5882], ["Al", 0.2162, 0.2626, 0.6319], ["O", 0.2572, 0.6848, 0.8266], ["O", 0.6774, 0.7974, 0.8107], ["O", 0.1602, 0.6675, 0.975], ["O", 0.842, 0.0919, 0.6952], ["O", 0.6247, 0.1259, 0.8652], ["O", 0.5694, 0.4347, 0.9041], ["Al", 0.6601, 0.1108, 0.5112], ["Hf", 0.9066, 0.5691, 0.8355], ["Al", 0.713, 0.4822, 0.6463], ["O", 0.2777, 0.8112, 0.6217], ["O", 0.7057, 0.7733, 0.898], ["Al", 0.3364, 0.3806, 0.5109], ["O", 0.1903, 0.8503, 0.7156], ["Hf", 0.9826, 0.5014, 0.7419], ["O", 0.7362, 0.9969, 0.544], ["O", 0.4091, 0.4713, 0.6815], ["Hf", 0.0042, 0.1273, 0.5973], ["O", 0.0017, 0.2281, 0.5384], ["O", 0.2049, 0.7539, 0.4886], ["O", 0.2916, 0.0532, 0.9478], ["O", 0.7477, 0.6178, 0.6187], ["O", 0.6359, 0.7135, 0.7396], ["Al", 0.7802, 0.7696, 0.9467], ["O", 0.8922, 0.5539, 0.6885], ["Al", 0.1394, 0.6097, 0.5063], ["Hf", 0.5976, 0.6116, 0.8974], ["O", 0.1249, 0.5838, 0.4497], ["O", 0.4771, 0.6658, 0.8525], ["O", 0.1743, 0.2975, 0.9121], ["O", 0.59, 0.6346, 0.4641], ["O", 0.8314, 0.146, 0.6137], ["O", 0.3047, 0.5315, 0.9427], ["Al", 0.3692, 0.7951, 0.8447], ["Al", 0.0737, 0.18, 0.8967], ["O", 0.2784, 0.9856, 0.5244], ["O", 0.4382, 0.3036, 0.9565], ["Hf", 0.563, 0.8616, 0.7649], ["Al", 0.793, 0.7717, 0.6261], ["O", 0.4262, 0.2305, 0.8792], ["O", 0.3775, 0.8633, 0.4481], ["O", 0.0717, 0.0358, 0.6524], ["O", 0.7905, 0.9373, 0.9566], ["Hf", 0.3728, 0.5518, 0.8064], ["O", 0.9551, 0.3235, 0.7146], ["O", 0.2053, 0.4596, 0.5267], ["O", 0.7654, 0.2668, 0.8981], ["O", 0.6012, 0.4041, 0.6156], ["O", 0.6284, 0.1945, 0.5587], ["O", 0.4814, 0.6895, 0.9434], ["O", 0.7208, 0.5734, 0.8431], ["Hf", 0.5847, 0.2508, 0.9135], ["Hf", 0.3269, 0.3752, 0.9067], ["Hf", 0.464, 0.1266, 0.829], ["O", 0.0196, 0.9934, 0.5529], ["Hf", 0.878, 0.8878, 0.5284], ["O", 0.9134, 0.7438, 0.8477], ["O", 0.3397, 0.3855, 0.7527], ["Al", 0.9528, 0.2446, 0.8036], ["O", 0.9131, 0.9298, 0.4701], ["Hf", 0.4979, 0.5927, 0.5242], ["O", 0.6222, 0.1514, 0.9716], ["Hf", 0.229, 0.929, 0.6627], ["O", 0.4651, 0.2191, 0.7106], ["O", 0.6545, 0.5447, 0.5443], ["O", 0.8577, 0.3987, 0.9735], ["O", 0.9916, 0.5598, 0.5238], ["O", 0.5472, 0.5203, 0.7799], ["Al", 0.3082, 0.7047, 0.9429], ["O", 0.7251, 0.9247, 0.6264], ["O", 0.2131, 0.2115, 0.6964], ["O", 0.1769, 0.6541, 0.5634], ["O", 0.6213, 0.1371, 0.6435], ["O", 0.3815, 0.2519, 0.6301], ["Al", 0.3144, 0.7191, 0.5806], ["O", 0.2808, 0.7969, 0.8977], ["Al", 0.6961, 0.0726, 0.5958], ["O", 0.8177, 0.3617, 0.6465], ["O", 0.9715, 0.2276, 0.9404], ["O", 0.8826, 0.7666, 0.5797], ["Al", 0.7562, 0.949, 0.6821], ["O", 0.5526, 0.2583, 0.7846], ["Hf", 0.1868, 0.7619, 0.7723], ["O", 0.2958, 0.6153, 0.7492], ["O", 0.8054, 0.7884, 0.683], ["Al", 0.8847, 0.305, 0.5121], ["O", 0.6439, 0.9786, 0.72], ["Al", 0.781, 0.8304, 0.8523], ["O", 0.8134, 0.5863, 0.7656], ["O", 0.0488, 0.6373, 0.7777], ["Al", 0.791, 0.1405, 0.8595], ["O", 0.9615, 0.4037, 0.7978], ["O", 0.1243, 0.4834, 0.6982], ["Al", 0.7598, 0.2178, 0.6637], ["Al", 0.8853, 0.3557, 0.9187], ["O", 0.834, 0.9788, 0.872], ["O", 0.3824, 0.0148, 0.6678], ["Al", 0.9694, 0.4247, 0.6557], ["O", 0.687, 0.2797, 0.7125], ["Al", 0.1733, 0.0713, 0.8027], ["O", 0.4099, 0.4879, 0.4773], ["O", 0.7148, 0.6282, 0.9609], ["Hf", 0.2431, 0.9784, 0.8962], ["Hf", 0.1672, 0.1183, 0.5219], ["Al", 0.6359, 0.3633, 0.5615], ["O", 0.4117, 0.7612, 0.535], ["O", 0.2829, 0.2439, 0.4893], ["Al", 0.9211, 0.9417, 0.9195], ["O", 0.2288, 0.4194, 0.6116], ["O", 0.113, 0.1085, 0.4576], ["O", 0.9563, 0.2011, 0.8574], ["O", 0.0576, 0.1533, 0.7713], ["Hf", 0.4168, 0.4364, 0.619], ["Al", 0.1262, 0.5029, 0.5769], ["O", 0.6524, 0.5184, 0.6958], ["O", 0.5542, 0.0563, 0.4773], ["Al", 0.3245, 0.2277, 0.7376]]}, "definitions": "The barrier for holes is the channel's valence edge less the insulator's, and that for electrons is the insulator's conduction edge less the channel's. By our own rule, the glass's valence edge passes over one filled level for every 20 anions, which in oxides usually puts it 0.2 to 0.7 eV under the highest, and with nitrogen can put it further. Its conduction edge passes over up to as many empty levels that are spread over fewer than ten atoms.", "run_times": ["r²SCAN and HSE06 on the channel's crystal in our DFT code (8 atoms): 15 s on 16 vCPUs (AMD EPYC).", "melt, quench and vibrations of the glass with PET-MAD, 6 runs (108 atoms): 1,012 to 2,528 s each on 4 vCPUs (AMD EPYC, Intel Xeon).", "r²SCAN relaxation of the glass in our DFT code, 6 runs (108 atoms): 90 to 277 s each on 16 vCPUs (AMD EPYC, Intel Xeon).", "levels of the glass in our DFT code, once with HSE06 and twice with dielectric-dependent PBE0, 6 runs (108 atoms): 257 to 540 s each on 16 vCPUs (AMD EPYC, Intel Xeon).", "melt and quench of the insulator on the channel with PET-MAD, 10 runs (235 atoms): 700 to 1,082 s each on 16 vCPUs (AMD EPYC, Intel Xeon).", "r²SCAN relaxation of the stack in our DFT code, 10 runs (235 atoms): 134 to 686 s each on 16 vCPUs (AMD EPYC, Intel Xeon)."]}